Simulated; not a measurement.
{"formula": "Ba4Y2Cu6NiO15", "space_group": "Cm", "property": "relaxed structure and formation energy", "method": {"name": "r²SCAN+U (U = 3 eV on Cu and 2.4 eV on Ni)", "program": "dft", "known_error": "On oxides, oxysalts and halides of mono- and divalent Cu in our tests, each left out of the fit of its elements' energies, it missed measured formation enthalpies by 0.02 eV per atom on average. Its competing phases and elements may have used any of our builds. Put on one zero, their energies agreed within 0.13 meV per atom in nine of ten, but about one magnetic run in fifty ended in another state."}, "notes": ["A learned potential took the relaxation's first steps, and DFT finished it. No distortion of lower symmetry was looked for, except any that an order of spins or orbitals brings, so the crystal may be unstable against one.", "The hull is built from a list of measured and predicted phases of these elements, in the same method. Most of those were relaxed by a learned potential and then loosely by DFT, which in a few left the potential's cell as it was.", "The energies of the metals with a U, and of O₂, F₂ and Cl₂, each have a shift that is fitted to measured formation enthalpies.", "The states at the Fermi level are averaged over about 0.1 eV.", "A label such as Ba1 counts that element's sites, in the structure's order.", "r²SCAN+U can choose the wrong magnetic order, or give one to a crystal that really has none.", "With a U, an order of the d orbitals can distort a crystal far more than it really does."], "caution": "Some of these results are doubtful; see the notes after them.", "values": {"formation_energy_eV_per_atom": -2.022, "energy_above_hull_meV_per_atom": 19, "band_gap_eV": 0.0, "states_at_fermi_level_per_eV_per_atom": 0.15, "unenhanced_sommerfeld_coefficient_mJ_per_K2_per_mol_of_atoms": 0.35, "density_g_per_cm3": 6.22, "volume_Å3_per_atom": 13.41, "magnetic_order": "ferrimagnetic", "kind_of_order_is_decided_in_this_method": false, "net_moment_μB_per_formula_unit": 0.23, "dimensions_of_bonding": 3, "is_polar": true, "nearest_neighbours_Å": {"Cu–O": 1.82, "Ni–O": 1.92, "Y–O": 2.36, "Ba–O": 2.73}, "neighbours": {"Ba1, Ba2, Ba3 and Ba4": "10 O at 2.73 to 3.00 Å", "Y1 and Y2": "8 O at 2.36 to 2.43 Å [YO₈ cube]", "Cu1, Cu4, Cu7 and Cu10": "4 O at 1.82 to 1.94 Å [CuO₄ square, angles 86 to 94°]", "Cu2, Cu3, Cu5, Cu8, Cu9 and Cu11": "5 O (4 at 1.94 to 1.96 and 1 at 2.29 to 2.30 Å) [CuO₅ square pyramid]", "Cu6 and Cu12": "4 O at 1.89 to 1.94 Å [CuO₄ square, angles 85 to 95°]", "Ni1": "5 O (1 at 1.95 and 4 at 2.02 Å) [NiO₅ square pyramid]", "Ni2": "5 O (4 at 1.92 and 1 at 2.03 Å) [NiO₅ square pyramid]", "O1, O9, O10, O11, O19, O20, O21, O22 and O24": "2 Cu at 1.94 to 1.96 Å (163 to 167° apart), 2 Y at 2.36 to 2.42 Å and 2 Ba at 2.93 to 3.00 Å", "O2, O12 and O25": "2 Ni at 1.92 to 2.02 Å (157 to 159° apart), 2 Y at 2.41 to 2.43 Å and 2 Ba at 2.94 to 2.98 Å", "O3, O8, O13 and O18": "3 Cu at 1.87 to 1.94 Å and 2 Ba at 2.92 to 2.98 Å", "O4, O5, O6, O14, O15 and O16": "2 Cu (1 at 1.82 to 1.85 and 1 at 2.29 to 2.30 Å) (180° apart) and 4 Ba at 2.75 Å", "O7 and O17": "1 Cu at 1.89 to 1.90 Å, 1 Ni at 1.95 to 2.03 Å (Cu–O–Ni 180°) and 4 Ba at 2.73 to 2.74 Å", "O23": "2 Cu at 1.94 Å (180° apart) and 4 Ba at 2.88 Å"}, "shortest_distances_of_other_pairs_Å": {"Cu–Cu": 2.79, "Y–Cu": 3.19, "Y–Ni": 3.25, "Ba–Ni": 3.27, "Ba–Cu": 3.38, "Cu–Ni": 3.42, "Ba–Y": 3.66, "Ba–Ba": 3.86, "Y–Y": 3.86, "Ni–Ni": 3.86}, "lowest_mixture_of_other_formulas": [{"formula": "BaY2CuO5", "space_group": "Pnma", "share_of_atoms": 0.321, "formation_energy_eV_per_atom": -3.066, "structure_is_from": "the Materials Project"}, {"formula": "BaCuO2", "space_group": "Cmcm", "share_of_atoms": 0.286, "formation_energy_eV_per_atom": -1.914, "structure_is_from": "the Materials Project"}, {"formula": "CuO", "space_group": "C2/c", "share_of_atoms": 0.214, "formation_energy_eV_per_atom": -0.813, "structure_is_from": "the Materials Project"}, {"formula": "BaNiO3", "space_group": "P6_3/mmc", "share_of_atoms": 0.179, "formation_energy_eV_per_atom": -1.875, "structure_is_from": "the Materials Project"}], "energy_above_that_mixture_meV_per_atom": 19}, "structure": {"cell": {"a": 7.714, "b": 7.744, "c": 25.211, "beta": 94.39}, "sites": [["Ba", "4b", 0, 0.25, 0], ["Ba", "4b", 0.0426, 0.25, 0.17], ["Ba", "4b", 0.1157, 0.2501, 0.4625], ["Ba", "4b", 0.427, 0.2498, 0.7082], ["Y", "4b", 0.0789, 0.25, 0.3155], ["Y", "4b", 0.4634, 0.25, 0.8539], ["Cu", "2a", 0.1555, 0, 0.6237], ["Cu", "2a", 0.1968, 0, 0.7875], ["Cu", "2a", 0.2301, 0, 0.9205], ["Cu", "2a", 0.2713, 0, 0.0851], ["Cu", "2a", 0.3125, 0, 0.2498], ["Cu", "2a", 0.3859, 0, 0.5435], ["Cu", "2a", 0.6564, 0, 0.6237], ["Cu", "2a", 0.6969, 0, 0.7876], ["Cu", "2a", 0.7301, 0, 0.9204], ["Cu", "2a", 0.7713, 0, 0.0851], ["Cu", "2a", 0.8125, 0, 0.2498], ["Cu", "2a", 0.8855, 0, 0.5423], ["Ni", "2a", 0.3478, 0, 0.3908], ["Ni", "2a", 0.8465, 0, 0.3857], ["O", "2a", 0.0652, 0, 0.2599], ["O", "2a", 0.0882, 0, 0.3726], ["O", "2a", 0.1372, 0, 0.5493], ["O", "2a", 0.1731, 0, 0.6961], ["O", "2a", 0.2529, 0, 0.0117], ["O", "2a", 0.2897, 0, 0.1585], ["O", "2a", 0.3671, 0, 0.4685], ["O", "2a", 0.4044, 0, 0.6193], ["O", "2a", 0.4492, 0, 0.7975], ["O", "2a", 0.4777, 0, 0.9106], ["O", "2a", 0.5649, 0, 0.2599], ["O", "2a", 0.5982, 0, 0.3726], ["O", "2a", 0.6375, 0, 0.5493], ["O", "2a", 0.6746, 0, 0.6961], ["O", "2a", 0.7529, 0, 0.0118], ["O", "2a", 0.7897, 0, 0.1585], ["O", "2a", 0.8668, 0, 0.4667], ["O", "2a", 0.9051, 0, 0.6184], ["O", "2a", 0.9495, 0, 0.7976], ["O", "2a", 0.9776, 0, 0.9106], ["O", "4b", 0.199, 0.2502, 0.796], ["O", "4b", 0.2273, 0.2501, 0.9092], ["O", "4b", 0.2713, 0.25, 0.0852], ["O", "4b", 0.3154, 0.2498, 0.2612], ["O", "4b", 0.3436, 0.2557, 0.374]], "relaxed_in": "r²SCAN+U (U = 3 eV on Cu and 2.4 eV on Ni)", "before_relaxation": {"source": "a calculated one from the Materials Project", "space_group": "Amm2", "cell": {"a": 3.919, "b": 3.885, "c": 50.862}, "sites": [["Ba", "2a", 0, 0, 0], ["Ba", "2a", 0, 0, 0.0839], ["Ba", "2a", 0, 0, 0.2303], ["Ba", "2a", 0, 0, 0.8537], ["Y", "2a", 0, 0, 0.1573], ["Y", "2a", 0, 0, 0.9262], ["Cu", "2b", 0.5, 0, 0.313], ["Cu", "2b", 0.5, 0, 0.4606], ["Cu", "2b", 0.5, 0, 0.5421], ["Cu", "2b", 0.5, 0, 0.6237], ["Cu", "2b", 0.5, 0, 0.6908], ["Cu", "2b", 0.5, 0, 0.772], ["Ni", "2b", 0.5, 0, 0.3908], ["O", "2a", 0, 0, 0.398], ["O", "2a", 0, 0, 0.4544], ["O", "2a", 0, 0, 0.5421], ["O", "2a", 0, 0, 0.6298], ["O", "2a", 0, 0, 0.6863], ["O", "2b", 0.5, 0, 0.1294], ["O", "2b", 0.5, 0, 0.1855], ["O", "2b", 0.5, 0, 0.2759], ["O", "2b", 0.5, 0, 0.3499], ["O", "2b", 0.5, 0, 0.5053], ["O", "2b", 0.5, 0, 0.579], ["O", "2b", 0.5, 0, 0.7357], ["O", "2b", 0.5, 0, 0.8093], ["O", "2b", 0.5, 0, 0.8987], ["O", "2b", 0.5, 0, 0.9549]]}}, "notes_on_the_results": {"notes": ["Another order lies about as low in the rougher runs, and the net moment is small, so the kind of order isn't decided.", "The crystal's relaxation began in space group Amm2 with 28 atoms in the primitive cell, and didn't keep that symmetry.", "Through their 10 O, Ba1 and Ba2 each share faces with 4 Ba, 1 Y and 4 Cu, edges with 1 Ba and 4 Cu, and corners with 6 Ba and 4 Y. Through its 10 O, Ba3 shares faces with 4 Ba, 1 Y and 4 Ni, edges with 4 Cu, and corners with 4 Ba, 4 Y and 2 Cu. Through its 10 O, Ba4 shares faces with 4 Ba, 1 Y and 4 Cu, edges with 4 Cu, and corners with 4 Ba, 4 Y and 2 Cu. Through its 8 O, Y1 shares faces with 2 Ba, edges with 4 Y, 4 Cu and 4 Ni, and corners with 8 Ba. Through its 8 O, Y2 shares faces with 2 Ba, edges with 4 Y and 8 Cu, and corners with 8 Ba. Through its 4 to 5 O, each Cu shares faces with 0 to 4 Ba, edges with 0 to 8 Ba, 0 to 4 Y and 0 to 2 Cu, and corners with 0 to 2 Ba, 2 to 5 Cu (Cu–O–Cu 163 to 180°) and 0 to 1 Ni. Through its 5 O, each Ni shares faces with 4 Ba, edges with 4 Y, and corners with 1 Cu and 4 Ni (Ni–O–Ni 157 to 159°).", "The formation energy is relative to bcc Ba, hcp Y (ferromagnetic in r²SCAN, unlike the real metal; the moments lower that metal by about 40 meV per Y atom), Cu's fitted energy, Ni's fitted energy and O₂'s fitted energy.", "No other structure of this formula was found to lie lower.", "Occupations of the d shells' natural orbitals, out of 1 for each spin, with U = 3 eV on Cu and 2.4 eV on Ni: Cu6, majority 1.00 × 3, 0.98, 0.96 and minority 1.00 × 3, 0.97, 0.44; Cu12, majority 1.00 × 3, 0.98, 0.96 and minority 1.00 × 3, 0.97, 0.45; Cu5, majority 1.00 × 3, 0.97 × 2 and minority 1.00 × 3, 0.97, 0.43; Cu11, majority 1.00 × 3, 0.97 × 2 and minority 1.00 × 3, 0.97, 0.43. Other sites are left out.", "The electrons with a U may settle in several states, and this is the lowest that a search found in this cell. The orbitals with a U have less symmetry than the starting structure, and the atoms were free to follow.", "The crystal comes out as a metal with its U, which suits insulators: a U favours moments, and an order of charges or orbitals that would open a gap can be missed."]}, "run_times": {"relaxation_and_ground_state": ["The learned potential PET-OMat, first guess at the structure, which DFT may not use (28 atoms): 10 s on 4 vCPUs (AMD EPYC).", "r²SCAN+U single point, 30 runs: from 23 s (28 atoms, 140 k-points, light settings) to 9.2 min (56 atoms, 128 k-points, spin-polarised) on 16 vCPUs (AMD EPYC), summing to 73 min.", "r²SCAN+U search for the lowest filling of the orbitals (28 atoms, 20 k-points, spin-polarised, light settings): 34 min on 4 vCPUs (AMD EPYC).", "r²SCAN+U search for the lowest filling of the orbitals (56 atoms, 9 k-points, spin-polarised, light settings): 2.2 min on 16 vCPUs (AMD EPYC).", "r²SCAN+U relaxation, 4 runs (spin-polarised): from 2.6 min (28 atoms, 160 k-points, 8 steps) to 16 min (28 atoms, 240 k-points, 10 steps) on 16 vCPUs (AMD EPYC), summing to 37 min.", "r²SCAN+U single point (56 atoms, 80 k-points, spin-polarised, light settings): 6.4 min on 16 vCPUs (AMD EPYC).", "r²SCAN+U single point with band energies (56 atoms, 128 k-points, bands at 86 k-points, spin-polarised): 6.9 min on 16 vCPUs (AMD EPYC).", "Together these used 36 vCPU-hours."]}}